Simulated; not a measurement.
{"material": "amorphous Si₉₀C₁₀ at 2.368 g/cm³", "nominal_atomic_percent": {"C": 10.0, "Si": 90.0}, "how_its_cells_were_made": "Learned potentials (NEPs) cooled 6 melts of about 100 atoms (starting temperature 2600 to 3100 K) at 6 to 27 K/ps, at the stated density. Of several coolings of each, the amorphous one of lowest energy was annealed by the learned potential PET-MAD. The amorphous ones were 2 from NEP89 and 4 from the NEP fitted to PBEsol. VASP, in r²SCAN+rVV10 without spin, then relaxed each glass's atoms at 0 K. Springs hindered gas molecules from forming while it was hot. The density is an input. So fast a quench leaves far more dangling bonds than a real film has, and the composition may really crystallise or unmix.", "cell": "Number 5 of 6. One cell's values scatter about the glass's.", "atoms_in_the_cell": {"C": 10, "Si": 90}, "structure": {"method": "A learned potential's quench, last relaxed in r²SCAN+rVV10 by our DFT code.", "cubic_cell_side_angstrom": 12.291, "positions_angstrom": {"C": [[3.76, 10.59, 7.4], [1.22, 9.11, 2.51], [5.42, 9.32, 1.51], [2.8, 7.49, 7.73], [3.29, 7.44, 4.5], [1.53, 9.41, 5.76], [3.78, 9.48, 10.17], [0.04, 11.51, 4.36], [1.29, 10.26, 8.68], [0.42, 6.65, 5.36]], "Si": [[4.12, 11.39, 10.1], [4.28, 10.84, 1.69], [9.2, 2.11, 10.07], [1.37, 5.77, 2.0], [0.05, 10.13, 10.13], [9.69, 1.4, 0.2], [0.38, 10.13, 7.06], [7.98, 2.53, 1.34], [7.7, 3.81, 9.23], [3.85, 1.6, 1.7], [11.93, 6.74, 7.11], [6.77, 9.28, 8.26], [7.25, 0.54, 2.41], [2.94, 9.24, 8.47], [0.54, 11.46, 12.08], [9.1, 3.14, 5.51], [6.99, 11.81, 0.18], [0.71, 1.42, 11.16], [12.16, 6.66, 0.4], [4.6, 1.35, 5.44], [4.83, 2.28, 10.83], [2.53, 11.73, 8.38], [2.83, 4.66, 0.56], [4.45, 6.5, 7.94], [8.82, 12.05, 4.07], [11.48, 7.73, 4.31], [8.55, 8.19, 0.29], [11.9, 2.15, 2.6], [6.03, 7.67, 6.65], [1.94, 12.09, 4.46], [5.27, 6.51, 10.2], [6.22, 0.97, 7.09], [8.96, 4.51, 2.29], [3.2, 10.32, 5.61], [4.44, 7.69, 1.45], [6.3, 3.51, 12.22], [10.09, 10.9, 9.52], [4.72, 0.16, 12.15], [7.24, 5.44, 10.93], [2.64, 8.67, 11.48], [7.73, 6.14, 1.09], [6.29, 8.87, 3.17], [4.07, 4.2, 7.66], [9.03, 8.95, 8.84], [7.6, 4.52, 4.3], [8.49, 9.71, 3.68], [1.39, 6.65, 8.72], [11.65, 2.66, 0.32], [9.4, 8.11, 5.22], [2.56, 7.66, 2.84], [10.73, 5.8, 10.37], [0.58, 2.15, 6.18], [2.06, 7.61, 5.83], [10.65, 8.73, 7.13], [0.43, 5.17, 4.14], [3.97, 3.65, 5.37], [6.04, 6.55, 2.67], [10.76, 3.85, 3.8], [3.68, 6.6, 11.85], [7.86, 6.37, 5.85], [8.76, 4.66, 7.29], [9.86, 9.52, 1.68], [11.38, 1.65, 9.3], [10.69, 4.8, 0.14], [10.75, 11.61, 0.99], [5.58, 8.8, 10.28], [4.71, 3.77, 1.61], [0.53, 7.82, 10.67], [10.25, 0.16, 7.7], [0.11, 3.33, 8.09], [0.51, 9.69, 4.2], [2.05, 4.31, 8.99], [11.07, 0.05, 3.22], [1.8, 3.36, 4.61], [8.62, 0.01, 10.78], [2.07, 10.11, 1.13], [8.98, 7.28, 10.48], [2.47, 0.9, 6.55], [4.69, 8.59, 4.87], [11.99, 12.18, 6.13], [5.68, 2.72, 8.65], [11.83, 8.25, 2.06], [5.44, 11.22, 8.06], [6.6, 9.5, 0.04], [5.01, 0.28, 3.25], [5.36, 4.59, 3.74], [1.89, 1.67, 3.0], [10.85, 5.03, 8.14], [2.54, 3.09, 11.01], [8.5, 0.93, 6.2]]}}, "density": {"method": "It's an input.", "g_per_cm3": 2.37}, "pressure": {"method": "The static pressure at that density, in r²SCAN+rVV10 by our DFT code.", "known_error": "It was within 1.5 GPa of VASP's in 19 films. It depends on the quench, and isn't a prediction of a deposited film's stress.", "gpa": -1.8}, "thermal_conductivity": {"method": "Calculated by the harmonic theory of Allen and Feldman, in r²SCAN+rVV10 without spin, by our plane-wave PAW DFT code. That relaxed the cell's atoms again at its volume, to 0.003 eV/Å, and found its force constants by perturbation theory, at 500 eV and the k-point (¼, ¼, ¼). They were interpolated to 4×4×4 wavevectors. The long-ranged forces of the Born charges are left out in this cell, where the filled and empty levels at that k-point, which may be a defect's, lie within 0.5 eV, and the levels there are smeared by 0.05 eV. A mode's diffusivity sums its couplings to the others by the heat flux, and we gave that sum's delta function a Gaussian's standard deviation of 1.2 meV, which is four spacings of the lower half of the modes. The modes have Bose–Einstein statistics, and the structure is frozen at every temperature. Anharmonicity, the long free paths of sound waves, any electrons' heat and a film's interfaces are left out.", "known_error": "It failed its check, and can read far too low. For 17 films of silicon nitride, silicon and carbon at room temperature, it gave a median 0.7 of the measured value, and 0.4 to 1.0 for eight in ten. It told them apart no better than one constant does. Hydrogenated silicon came out at a third of the measured value, and a bulk diamond-like carbon at under a tenth. Three carbon films read 0.8 to 1.5 at room temperature, and 0.4 to 0.9 at 100 K.", "cautions": ["Some of these results are doubtful; see the notes after them."], "at_300_k_w_per_m_k": 0.775, "along_x_y_and_z_at_300_k_w_per_m_k": [0.745, 0.718, 0.861], "by_temperature_w_per_m_k": {"100 K": 0.443, "150 K": 0.598, "200 K": 0.688, "250 K": 0.742, "300 K": 0.775, "400 K": 0.812, "500 K": 0.83, "600 K": 0.841}, "notes_on_the_results": {"cautions": ["In this cell, halving or doubling the Gaussian changes the value at 100 K by 16%."]}}, "run_times": ["r²SCAN+rVV10 relaxation, perturbation theory and Allen–Feldman sums in our DFT code (100 atoms): 476 s on 16 vCPUs (AMD EPYC)."]}